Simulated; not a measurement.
{"formula": "PdF4", "space_group": "Fdd2", "property": "second-order optical susceptibility", "method": {"name": "r²SCAN perturbation theory to third order, for the electrons at low frequency with the ions held", "program": "The DFT code, with our own scripts for the figures over directions", "known_error": "In our tests on CdTe, ZnGeP₂, GaAs and ZnO, whose gaps in r²SCAN are under 1.5 eV, the largest entries were 1.2, 1.2, 1.35 and 3.2 times those measured with infrared light (ZnO's by Zu et al., arXiv:2304.14532), and a smaller entry was far rougher."}, "notes": ["The response has local fields but no excitons, and keeps r²SCAN's own gap, which is about 1.3 eV on its k-mesh, though a mesh can miss the band edges.", "d is half of χ⁽²⁾, in Voigt's notation with x, y and z along a, b and c. Symmetry, and Kleinman's at low frequency, gives the entries that aren't listed, and all change sign in the inverted crystal.", "A powder's d is Kurtz and Perry's root mean square over orientations, which ignores phase matching. The largest d is a size, without its sign.", "Miller's ratio is the powder's d over the cube of the mean linear susceptibility.", "The remaining notes are on the crystal's structure and ground state.", "In our tests on compounds of Rh, Ir, Pd, Pt or Au with oxygen or a halogen, the gap in r²SCAN was typically 30 to 50% narrower than HSE06's, which may itself be too wide."], "values": {"powder_d_pm_per_V": 21.0, "largest_d_with_pump_and_harmonic_polarised_alike_pm_per_V": 28.1, "light_polarised_for_that_d": "at θ = 55° from z and φ = 0° from x", "d_pm_per_V": {"d31": -24.5, "d32": -18.3, "d33": 0.89}, "refractive_indices_for_light_polarised": {"along a": 2.101, "along b": 2.111, "along c": 1.801}, "miller_ratio_pm_per_V": 0.75}, "structure": {"cell": {"a": 9.159, "b": 9.426, "c": 5.793}, "sites": [["Pd", "8a", 0, 0, 0], ["F", "16b", 0.1132, 0.0894, 0.7807], ["F", "16b", 0.1144, 0.0915, 0.2589]], "relaxed_in": "r²SCAN", "starting_structure": "a calculated one from the Materials Project"}, "ground_state": {"method": "r²SCAN", "program": "dft", "energy_above_hull_meV_per_atom": 0, "magnetic_order": "none"}, "notes_on_the_results": {"notes": ["The remaining notes are on the crystal's structure and ground state.", "The crystal's relaxation began in space group Cc with 10 atoms in the primitive cell, and ended within 0.03 Å of the higher symmetry of space group Fdd2."]}, "run_times": {"this_property": ["r²SCAN DFPT Raman tensors and χ⁽²⁾ with their ground state (10 atoms, 5×5×5 k-mesh, further k-points of its own for the field's response): 70 s on 16 vCPUs (Intel Xeon)."]}}